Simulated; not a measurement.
{"material": "amorphous Ge₄₃Se₅₇", "family": "infrared chalcogenide glasses", "design": {"base": "Se", "second": "Ge", "second_percent": 43, "third": null, "third_percent": 0, "fourth": null, "fourth_percent": 0}, "nominal_atomic_percent": {"Ge": 43.0, "Se": 57.0}, "method": "One cell of this glass, which learned potentials quenched from the melt and DFT then relaxed. One cell's values scatter about the glass's. The melts were cooled under a load, which was chosen to bring six trial glasses near their measured densities. So fast a quench leaves more disorder than a real glass has, and the composition may really crystallise or unmix. VASP then calculated the cells in r²SCAN+rVV10 at one k-point, without spin. A cell counts as relaxed if no force is over 0.15 eV/Å. A learned potential proposes how the ions follow a strain or a field, and directions in which it slides are pinned. That can leave one cell's modulus a fifth too high. The moduli are Voigt's averages, an upper bound. Neighbours are counted within 0.4 Å of the sum of their covalent radii but not across four-membered rings, and their means are over the atoms. The mean bond length averages each kind of bond's median. The formation energy is from the elements' crystals and molecules, whose runs had their own cutoff and k-meshes, with no correction. The electrons' responses are plain r²SCAN's. The spectrum is of independent electrons on a finer mesh, with the empty bands raised by HSE06's shift. Tauc's line is fitted where α is 100,000 to 400,000 per cm. The index is at 1550 nm, from that spectrum alone. The index leaves out the defects' absorption, below the Tauc gap or under 0.25 eV in r²SCAN. A nearly gapless cell's index can be a fifth from the others'.", "check_against_measurements": {"summary": "Against measurements on chalcogenide films and glasses, this method's mean error, and its root-mean-square error in a change, were: density 3% low and 4% (32 cases, and 1 with no value); Young's modulus 14% low and 20% (32 cases); index 7% high and 11% (18 cases); dielectric constant κ 4% high and 24% (8 cases, and 2 with no value); Tauc gap 22% low and 29% (27 cases). Over amorphous materials of all sorts, they were 1% high and 2% for 50 bond lengths, and 1% high and 13% for 53 coordination numbers. Between like materials the Tauc gap did no better than predicting no change. There were too few cases to judge dielectric constant κ. No formation energy or thermal conductivity was compared.", "properties": {"density": {"bar": "met", "least_change_taken_as_resolved": "10%"}, "Young's modulus": {"bar": "missed, with an error in a change of 20%, against a bar of 13% and 44% for predicting no change", "least_change_taken_as_resolved": "22%"}, "refractive index": {"bar": "missed, with an error in a change of 11%, against a bar of 3.5% and 22% for predicting no change", "least_change_taken_as_resolved": "13%"}, "mean bond length": {"bar": "missed, with an error in a change of 2.7% among films, against a bar of 2% and 22% for predicting no change", "least_change_taken_as_resolved": "4%"}, "mean coordination number": {"bar": "missed, with an error in a change of 13% (15% among films), against a bar of 10% and 69% for predicting no change", "least_change_taken_as_resolved": "17%"}}, "failed": {"Tauc gap, between like materials": "an error in a change of 29%, against a bar of 9% and 24% for predicting no change"}}, "atoms_in_the_cell": {"Ge": 43, "Se": 57}, "density_g_per_cm3": 4.654, "youngs_modulus_gpa": 27.719, "mean_coordination": 2.84, "mean_bond_length_angstrom": 2.469, "formation_energy_ev_per_atom": -0.162, "bulk_modulus_gpa": 19.884, "shear_modulus_gpa": 10.933, "failures": [], "structure_from_the_learned_potential": {"cubic_cell_side_angstrom": 13.95, "positions_angstrom": {"Ge": [[13.072, 3.908, 12.223], [9.916, 7.523, 1.154], [5.417, 3.86, 10.412], [7.096, 0.851, 12.143], [2.559, 12.11, 7.703], [13.775, 0.946, 11.708], [9.641, 6.166, 4.407], [13.099, 7.349, 0.195], [2.811, 6.521, 12.006], [4.02, 10.115, 7.461], [2.389, 3.269, 10.533], [10.995, 9.059, 8.297], [9.036, 11.896, 13.706], [3.016, 7.85, 4.317], [10.896, 2.248, 3.902], [13.151, 11.994, 8.283], [12.421, 11.012, 11.775], [3.079, 7.523, 1.409], [11.807, 4.367, 6.667], [8.767, 1.538, 0.804], [13.83, 6.951, 6.505], [7.453, 9.268, 8.195], [0.593, 8.647, 8.247], [8.01, 6.337, 9.729], [3.716, 0.737, 3.424], [2.638, 11.101, 2.403], [10.58, 13.16, 3.506], [0.106, 13.162, 3.786], [2.758, 9.906, 12.981], [4.417, 4.044, 3.063], [8.014, 9.364, 3.586], [6.88, 6.637, 2.283], [1.26, 13.455, 5.979], [6.031, 12.727, 7.336], [12.432, 0.878, 1.136], [9.006, 13.538, 7.079], [1.181, 4.441, 4.473], [6.05, 2.854, 6.014], [8.747, 3.098, 8.369], [5.363, 11.981, 13.929], [7.258, 0.245, 2.496], [4.62, 7.203, 9.256], [13.339, 8.646, 11.837]], "Se": [[7.854, 12.304, 8.82], [12.454, 11.617, 3.018], [5.312, 9.771, 9.51], [10.291, 1.273, 8.176], [1.768, 8.749, 11.129], [9.806, 4.769, 9.684], [13.68, 12.776, 12.805], [11.373, 6.904, 6.623], [7.529, 8.597, 1.107], [0.593, 7.03, 4.162], [11.7, 5.546, 13.125], [6.403, 5.794, 11.409], [7.051, 0.362, 5.844], [6.826, 2.156, 9.479], [5.722, 0.304, 0.474], [10.703, 10.279, 13.284], [0.699, 4.946, 10.709], [8.811, 5.328, 1.949], [10.795, 2.757, 1.409], [9.586, 0.089, 12.855], [2.913, 2.63, 2.009], [2.478, 1.45, 5.531], [6.477, 3.028, 3.542], [7.712, 2.993, 13.2], [2.081, 10.325, 4.484], [4.219, 13.588, 8.575], [0.377, 2.333, 13.646], [13.08, 10.162, 6.769], [11.287, 11.751, 9.768], [12.504, 7.691, 9.772], [3.628, 4.989, 5.06], [1.547, 1.113, 10.068], [5.63, 10.891, 5.89], [7.094, 11.098, 12.571], [10.403, 8.413, 3.449], [13.354, 1.542, 3.4], [1.448, 6.093, 0.134], [0.448, 4.627, 6.949], [8.305, 3.875, 6.215], [4.968, 10.868, 2.067], [1.236, 9.868, 0.843], [3.274, 7.93, 6.99], [3.721, 4.186, 8.756], [1.168, 11.793, 9.604], [11.818, 4.604, 4.166], [8.661, 11.967, 2.107], [1.853, 13.354, 2.067], [4.085, 3.075, 12.223], [11.856, 2.213, 11.05], [10.121, 12.011, 5.7], [4.96, 5.574, 1.258], [6.6, 6.602, 7.813], [6.684, 7.314, 4.483], [13.238, 0.138, 7.196], [3.488, 12.071, 12.455], [8.767, 8.489, 10.258], [4.453, 8.309, 13.351]]}}, "structure_relaxed_by_dft": {"cubic_cell_side_angstrom": 13.96, "positions_angstrom": {"Ge": [[13.075, 3.877, 12.245], [10.136, 7.591, 1.307], [5.493, 3.975, 10.336], [6.955, 0.855, 12.098], [2.329, 12.158, 7.836], [13.859, 0.839, 11.907], [9.842, 6.049, 4.55], [13.267, 7.282, 0.247], [2.883, 6.474, 11.987], [3.797, 10.216, 7.464], [2.418, 3.238, 10.525], [10.614, 9.174, 8.589], [9.141, 11.856, 13.583], [2.831, 8.008, 4.449], [10.888, 2.227, 3.794], [12.851, 11.898, 8.058], [12.614, 11.29, 11.73], [3.293, 7.479, 1.407], [11.967, 3.975, 6.515], [8.81, 1.516, 0.672], [13.683, 6.813, 6.65], [7.224, 9.29, 7.961], [0.312, 8.632, 8.339], [8.26, 6.339, 9.219], [3.817, 0.703, 3.576], [2.721, 11.126, 2.373], [10.611, 13.211, 3.422], [0.146, 13.172, 3.768], [2.837, 9.848, 12.947], [4.591, 4.094, 3.116], [8.108, 9.346, 3.714], [7.039, 6.677, 2.246], [1.176, 13.471, 6.014], [5.8, 12.848, 7.318], [12.478, 0.845, 1.032], [8.894, 13.495, 7.054], [1.237, 4.531, 4.399], [6.253, 3.082, 6.223], [8.996, 3.013, 8.658], [5.45, 11.913, 13.913], [7.399, 0.231, 2.408], [4.629, 7.227, 9.38], [13.332, 8.832, 12.059]], "Se": [[7.661, 12.212, 8.665], [12.489, 11.632, 3.005], [5.2, 9.895, 9.41], [10.222, 0.987, 8.387], [1.745, 8.694, 11.182], [10.153, 4.344, 10.129], [0.09, 12.796, 13.164], [11.302, 6.386, 6.878], [7.736, 8.68, 1.163], [0.433, 7.094, 4.299], [11.767, 5.525, 13.198], [6.522, 5.964, 11.102], [6.953, 0.464, 5.884], [6.816, 2.209, 9.419], [5.716, 0.235, 0.502], [10.94, 10.386, 13.371], [0.725, 4.925, 10.757], [8.953, 5.37, 1.89], [10.788, 2.753, 1.313], [9.478, 0.095, 12.701], [3.129, 2.596, 2.091], [2.426, 1.454, 5.561], [6.664, 3.181, 3.719], [7.643, 2.982, 13.177], [1.901, 10.455, 4.413], [4.036, 13.664, 8.655], [0.394, 2.413, 13.741], [13.152, 10.075, 6.591], [10.858, 11.599, 9.306], [12.256, 7.879, 10.056], [3.653, 5.144, 4.995], [1.576, 1.074, 10.155], [5.257, 11.114, 5.783], [7.158, 11.023, 12.529], [10.526, 8.37, 3.691], [13.376, 1.527, 3.338], [1.583, 6.036, 0.172], [0.566, 4.514, 6.902], [8.587, 3.886, 6.498], [5.039, 10.775, 2.041], [1.357, 9.867, 0.844], [2.894, 8.085, 7.047], [3.702, 4.203, 8.738], [0.738, 11.829, 9.623], [11.899, 4.556, 4.017], [8.69, 12.006, 1.98], [2.003, 13.415, 2.106], [4.18, 3.163, 12.17], [11.885, 2.149, 11.112], [10.029, 12.049, 5.568], [5.146, 5.54, 1.215], [6.236, 6.774, 7.607], [6.624, 7.37, 4.411], [13.057, 0.106, 7.051], [3.582, 12.019, 12.438], [8.551, 8.778, 10.101], [4.57, 8.271, 13.273]]}}, "run_times": ["melt and quench on a learned NEP in LAMMPS, and an anneal on PET-MAD-S 1.6, 6 runs (100 atoms): 814 to 898 s each on 4 vCPUs (Intel Xeon).", "r²SCAN+rVV10 relaxation in VASP, 6 runs (100 atoms): 328 to 1,260 s each on 16 vCPUs (AMD EPYC, Intel Xeon).", "r²SCAN response to a field in VASP, 4 runs (100 atoms): 1,115 to 2,307 s each on 16 vCPUs (AMD EPYC, Intel Xeon).", "r²SCAN+rVV10 force constants in VASP, 4 runs (100 atoms): 398 to 4,824 s each on 16 vCPUs (AMD EPYC, Intel Xeon).", "r²SCAN+rVV10 elastic constants in VASP, 6 runs (100 atoms): 654 to 1,059 s each on 16 vCPUs (AMD EPYC, Intel Xeon).", "HSE06 levels in VASP, 4 runs (100 atoms): 117 to 226 s each on 16 vCPUs (AMD EPYC, Intel Xeon).", "r²SCAN optical spectrum in VASP, 4 runs (100 atoms): 336 to 565 s each on 16 vCPUs (AMD EPYC, Intel Xeon)."]}